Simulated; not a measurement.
{"material": "amorphous Ta₅₈Bi₂₅Zn₉Al₈ oxide", "nominal_atomic_percent": {"Al": 2.64, "Bi": 8.24, "O": 67.05, "Ta": 19.11, "Zn": 2.97}, "how_its_cells_were_made": "The learned potential PET-MAD-S 1.6 cooled 6 melts of about 100 atoms (starting temperature 4100 to 4400 K) at 90 to 98 K/ps, with its pressure corrected to DFT's, to 45% of their starting temperature, and then to 300 K in a few ps. VASP, in r²SCAN+rVV10 without spin, then relaxed each glass's atoms and volume at 0 K. Springs kept the hot anions from pairing. So fast a quench leaves more disorder than a real glass has, and the composition may really crystallise or unmix.", "cell": "Number 3 of 6. One cell's values scatter about the glass's.", "atoms_in_the_cell": {"Al": 3, "Bi": 8, "O": 67, "Ta": 19, "Zn": 3}, "structure": {"method": "A learned potential's quench, last relaxed in r²SCAN+rVV10 by our DFT code.", "cubic_cell_side_angstrom": 11.302, "positions_angstrom": {"Al": [[0.23, 10.52, 6.58], [6.1, 0.11, 2.87], [7.49, 8.73, 2.85]], "Bi": [[10.76, 8.21, 4.12], [6.22, 10.62, 6.01], [10.63, 2.84, 1.72], [9.49, 3.98, 9.88], [0.73, 1.38, 9.93], [4.91, 6.38, 0.23], [6.68, 9.72, 10.69], [9.98, 9.74, 0.75]], "O": [[1.42, 7.02, 11.17], [0.25, 9.54, 10.27], [7.14, 3.86, 7.98], [6.73, 9.16, 7.78], [4.69, 10.75, 1.82], [9.56, 4.15, 6.51], [3.15, 7.56, 7.0], [2.53, 9.61, 8.55], [7.82, 6.89, 6.4], [8.98, 9.41, 3.6], [9.64, 6.33, 3.99], [11.28, 3.3, 8.7], [3.38, 5.51, 1.46], [8.83, 9.66, 10.0], [10.3, 2.28, 11.0], [4.05, 4.64, 9.39], [10.05, 7.65, 11.14], [3.67, 7.55, 10.03], [3.17, 1.72, 2.3], [1.17, 8.73, 6.16], [3.63, 0.85, 10.92], [6.89, 1.04, 7.04], [4.06, 9.23, 4.95], [5.04, 0.78, 4.19], [10.06, 0.78, 2.49], [4.62, 5.94, 3.91], [11.24, 0.79, 7.41], [6.1, 9.64, 3.43], [9.08, 2.15, 8.38], [2.0, 3.15, 10.75], [2.75, 7.76, 3.16], [7.12, 7.08, 3.18], [7.1, 0.42, 9.84], [10.59, 4.89, 0.37], [0.84, 5.84, 2.49], [1.05, 0.69, 0.78], [5.56, 3.39, 3.17], [6.56, 5.01, 1.52], [2.8, 4.0, 3.89], [2.67, 2.2, 8.53], [6.61, 1.26, 1.62], [9.02, 7.15, 8.66], [4.87, 8.04, 1.57], [9.71, 1.67, 5.31], [7.45, 4.74, 4.74], [4.33, 4.24, 6.43], [5.25, 2.44, 8.86], [2.04, 5.22, 7.56], [10.69, 6.56, 6.37], [5.01, 3.21, 0.27], [7.51, 3.0, 10.6], [8.59, 3.26, 1.86], [7.55, 0.34, 4.0], [1.94, 10.99, 6.26], [11.0, 8.22, 2.02], [1.86, 5.87, 5.17], [0.7, 7.49, 8.67], [5.68, 6.19, 7.98], [2.49, 10.26, 2.8], [4.4, 10.84, 7.1], [2.68, 9.73, 0.16], [3.2, 2.24, 5.49], [6.72, 7.57, 10.06], [7.82, 9.32, 1.2], [0.8, 3.21, 6.12], [10.44, 9.55, 7.62], [10.73, 10.49, 5.02]], "Ta": [[3.07, 9.47, 6.59], [2.07, 8.66, 10.1], [5.35, 4.27, 7.98], [7.2, 1.81, 8.69], [10.46, 2.45, 6.92], [1.12, 6.92, 6.87], [6.85, 3.03, 1.09], [2.67, 5.91, 3.11], [8.93, 5.66, 5.57], [11.29, 6.57, 0.89], [3.81, 2.57, 10.3], [10.18, 8.58, 9.15], [6.3, 5.41, 3.39], [2.75, 0.07, 1.28], [9.4, 0.22, 4.1], [2.41, 4.09, 5.84], [7.16, 7.45, 8.21], [4.1, 2.36, 3.75], [4.12, 9.16, 2.96]], "Zn": [[1.74, 4.05, 9.01], [3.73, 6.5, 8.46], [3.08, 1.08, 7.06]]}}, "density": {"method": "The volume that VASP's r²SCAN+rVV10 gave after the learned potential's quench.", "known_error": "It was 4% from the measured density (root mean square) in 45 oxide glasses and dense films.", "g_per_cm3": 7.43}, "thermal_conductivity": {"method": "Calculated by the harmonic theory of Allen and Feldman, in r²SCAN+rVV10 without spin, by our plane-wave PAW DFT code. That relaxed the cell's atoms again at its volume, to 0.003 eV/Å, and found its force constants by perturbation theory, at 500 eV and Γ. They were interpolated to 4×4×4 wavevectors, with the long-ranged forces of the Born charges. A mode's diffusivity sums its couplings to the others by the heat flux, and we gave that sum's delta function a Gaussian's standard deviation of 1 meV, which is four spacings of the lower half of the modes. The modes have Bose–Einstein statistics, and the structure is frozen at every temperature. Anharmonicity, the long free paths of sound waves, any electrons' heat and a film's interfaces are left out.", "known_error": "It usually reads low, and it failed its check on films. For about 55 bulk oxide glasses at room temperature, it gave a median 0.8 of the measured value, and 0.65 to 1.1 for eight in ten. About a quarter of those were measured as diffusivities, which we multiplied by our own heat capacities. For 19 oxide and nitride films the median was 0.8 too, but that range was 0.5 to 1.6, and it predicted the changes between one laboratory's films no better than assuming none. In–Zn and In–Ga–Zn oxides read 0.45 to 0.75, and no oxide of Hf or Zr could be checked. Other temperatures are nearly unchecked, and the cold values can be much lower still, as Si₃N₄'s was at 100 K.", "at_300_k_w_per_m_k": 0.611, "along_x_y_and_z_at_300_k_w_per_m_k": [0.617, 0.625, 0.591], "by_temperature_w_per_m_k": {"100 K": 0.315, "150 K": 0.426, "200 K": 0.507, "250 K": 0.567, "300 K": 0.611, "400 K": 0.668, "500 K": 0.701, "600 K": 0.722}}, "dielectric_response": {"method": "Perturbation theory in r²SCAN+rVV10 by our DFT code, on a shifted 2×2×2 mesh, with the ions' part from the harmonic modes at Γ. One soft mode can dominate that part in a cell.", "known_error": "These weren't themselves checked against measurements. In 356 oxide cells both constants were a median 2% above those of a method in VASP, whose static constant erred by about 25% against measured oxides. That one was 1.6 to 1.8 times too high for five of nine films with much La or Zr, and only 0.4 to 0.6 of the four highest measured constants, those of Nb₂O₅, SrTa₂O₆, LaLuO₃ and a bismuth borate.", "electronic_dielectric_constant": 4.27, "static_dielectric_constant": 19.4, "mean_born_charges_e": {"Al": 3.33, "Bi": 4.23, "O": -2.45, "Ta": 6.01, "Zn": 2.15}}, "run_times": ["r²SCAN+rVV10 relaxation, perturbation theory with a field and Allen–Feldman sums in our DFT code (100 atoms): 682 s on 16 vCPUs (AMD EPYC)."]}